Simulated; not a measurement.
{"formula": "AuSn4SeS2", "space_group": "P2/m", "property": "electric field gradients and quadrupole couplings", "method": {"name": "r²SCAN", "program": "dft", "known_error": "These runs use's own PAW data, which differ from the ground state's."}, "notes": ["The gradients are for atoms at rest. Vzz is the tensor's principal value of largest size. A coupling is the size of eQVzz/h, for the isotope's tabulated quadrupole moment Q (Stone, IAEA, INDC(NDS)-0833, 2021). A site's number counts its element's sites in the structure's order.", "Spin–orbit coupling is left out, which can move the gradients at and beside Au and Sn. In our tests it moved some heavy elements' by next to nothing, and Bi's in Bi₂Se₃ by over half."], "caution": "Some of these results are doubtful; see the notes after them.", "structure": {"cell": {"a": 7.132, "b": 3.973, "c": 7.193, "beta": 107.82}, "sites": [["Au", "1a", 0, 0, 0], ["Sn", "2m", 0.2376, 0, 0.7483], ["Sn", "2n", 0.2377, 0.5, 0.2473], ["Se", "1e", 0.5, 0.5, 0], ["S", "1f", 0, 0.5, 0.5], ["S", "1g", 0.5, 0, 0.5]], "relaxed_in": "r²SCAN", "starting_structure": "a calculated one from the Alexandria database"}, "values": {"sites": {"Au": {"Vzz_1e21_V_per_m2": -15.0, "asymmetry": 0.51, "Vzz_axis": "at 64° to its shortest bond (to Sn)", "isotope": "197Au", "quadrupole_coupling_size_MHz": 198, "highest_NQR_line_MHz": 103}, "Sn1": {"Vzz_1e21_V_per_m2": -13.5, "asymmetry": 0.0}, "Sn2": {"Vzz_1e21_V_per_m2": 13.1, "asymmetry": 0.23}, "Se": {"Vzz_1e21_V_per_m2": 6.51, "asymmetry": 0.14}, "S1": {"Vzz_1e21_V_per_m2": 1.72, "asymmetry": 0.62, "isotope": "33S", "quadrupole_coupling_size_MHz": 2.89, "highest_NQR_line_MHz": 1.53}, "S2": {"Vzz_1e21_V_per_m2": -1.99, "asymmetry": 0.92, "isotope": "33S", "quadrupole_coupling_size_MHz": 3.34, "highest_NQR_line_MHz": 1.89}}}, "ground_state": {"method": "r²SCAN", "program": "dft", "energy_above_hull_meV_per_atom": 113, "magnetic_order": "none"}, "notes_on_the_results": {"notes": ["At Au, a coarser mesh of k-points changes the gradient by 5%.", "By Löwdin's projections in the DFT code, Au's d orbitals hold 9.63 electrons, and dxy + dx²−y² − (dxz + dyz)/2 − dz² is +0.02, with z along the axis of Vzz. These counts move charge from anions to cations, so they compare only between sites with like neighbours, and to about 0.03 electron. A positive imbalance makes Vzz more positive, but uneven p orbitals, which aren't counted, often outweigh it.", "The gradient at Au is less sure than the known error says. Those of linear gold(I) were 11 to 38% too small, and those of square-planar gold(III) up to 1.9 mm/s off, most of all where the measured one is near zero.", "At Sn1, Sn2, Se, S1 and S2, a coarser mesh of k-points may change the gradient by up to a quarter, or by 0.04 × 10²¹ V/m² where it is small.", "Where the asymmetry is near 1, Vzz's sign and axis say little."]}, "run_times": {"this_property": ["r²SCAN single point with electric field gradients (8 atoms, 2,160 k-points): 2.5 min on 16 vCPUs (Intel Xeon).", "r²SCAN single point with electric field gradients on a coarser k-mesh as a check (8 atoms, 960 k-points): 3.0 min on 4 vCPUs (Intel Xeon).", "r²SCAN single point (8 atoms, 432 k-points): 14 s on 16 vCPUs (AMD EPYC).", "Together these used 56 vCPU-minutes."]}}